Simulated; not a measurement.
{"formula": "HgSnSe", "space_group": "Cmme", "property": "orbital make-up of the electronic states", "method": {"name": "r²SCAN+rVV10, with Löwdin's projections of the states", "program": "our DFT code", "known_error": "In our tests on 61 crystals, our DFT code and VASP agreed within 0.05 eV on a centre and 1 point on a share nine times in ten, but another choice of orbitals often changes a share by 10 to 60% of itself, and typically moves a centre by 0.1 eV, or by 0.3 for an early metal's d and 0.7 for a metal's p."}, "notes": ["Our DFT code projects the states on free atoms' orbitals, made orthogonal by Löwdin's method, and our own script averages over energy, so counts and shares are approximate.", "A shell's centre is the mean energy of the middle 80% of its filled states, over all its element's atoms, and its marks are the means around their 10% and 90% points. Its count includes its share of the bonds, so a formally empty shell has one too.", "Energies are from the Fermi level, and states are counted down to −17 eV. A shell may have gaps between its marks, so its centre is a mean and needn't be a level. Weight in a distant band can pull a mark far out, and the centre too.", "Densities of states are of both spins, and are converged to about 5%, except beside narrow peaks and in dips. Those at the Fermi level are averaged over about 0.1 eV, so beside a steep edge they take in its tail.", "These states are calculated without spin–orbit coupling, which would split Hg 5d, Se 4p and Sn 5p."], "caution": "Some of these results are doubtful; see the notes after them.", "values": {"filled_shells": {"Hg 5d": {"electrons_per_atom": 10.0, "centre_eV": -7.18, "lower_mark_eV": -8.1, "upper_mark_eV": -6.5}, "Sn 5s": {"electrons_per_atom": 1.9, "centre_eV": -6.46, "lower_mark_eV": -9.5, "upper_mark_eV": -1.4}, "Sn 5p": {"electrons_per_atom": 1.9, "centre_eV": null, "lower_mark_eV": null, "upper_mark_eV": -1.5}, "Se 4p": {"electrons_per_atom": 4.5, "centre_eV": -3.49, "lower_mark_eV": -7.1, "upper_mark_eV": -1.4}}, "states_at_the_fermi_level_per_eV_per_atom": 0.13, "mean_states_per_eV_per_atom_in_ranges_from_the_fermi_level": {"−1.5 to 0 eV": 0.3, "−0.3 to 0 eV": 0.11, "0 to 0.3 eV": 0.14, "0 to 1.5 eV": 0.34}, "shares_at_the_fermi_level_percent": {"Sn 5p": 22, "Se 4p": 12, "Sn 5s": 4, "Hg 5d": 1, "the rest": 61}, "states_at_the_fermi_level_per_eV_per_atom_of_its_element": {"Hg 5d": 0.005, "Sn 5s": 0.015, "Sn 5p": 0.082, "Se 4p": 0.045}}, "structure": {"cell": {"a": 5.914, "b": 6.014, "c": 8.958}, "sites": [["Hg", "4c", 0, 0, 0], ["Sn", "4g", 0, 0.25, 0.3358], ["Se", "4g", 0, 0.25, 0.6444]], "relaxed_in": "r²SCAN+rVV10", "starting_structure": "a calculated one from the Alexandria database"}, "ground_state": {"method": "r²SCAN+rVV10", "program": "our DFT code", "energy_above_hull_meV_per_atom": 43, "magnetic_order": "none"}, "notes_on_the_results": {"notes": ["Part of Sn 5p lies far down, among the s bands, which pull its lower mark down to −12.1 eV, and can pull its centre too, which comes out at −4.47 eV, so neither is given as a value.", "Within 1.5 eV of the Fermi level the density of states, per eV and atom and averaged over about 0.1 eV, is highest (0.56) at +1.45 eV. Within 1.5 eV of the Fermi level it is lowest (0.11) at −0.05 eV.", "The rest of the states lies in shells that aren't named, such as most elements' outer s, or in no orbital, as between the atoms. At the Fermi level it is so large that the named shells are a poor description. Most metals' empty p shells aren't projected on, so their neighbours' counts and shares take in part of that weight.", "The remaining notes are on the crystal's structure and ground state.", "The crystal's relaxation began in space group C2/m with 6 atoms in the primitive cell, and ended within 0.03 Å of the higher symmetry of space group Cmme."]}, "run_times": {"this_property": ["Our DFT code, r²SCAN+rVV10 single point with density of states (6 atoms, 324 k-points, 2,048-point k-mesh for the density of states): 32 s on 16 vCPUs (AMD EPYC)."]}}